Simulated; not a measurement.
{"title": "NF₃ breaking its N–F bond, on bare monoclinic HfO₂(-111)", "sort": "an etchant's dissociation", "process": "chemical etching, by neutral molecules or atoms in a vacuum, with no ions, light or solvent", "equation": "the surface + NF₃(g) → F (on 1 Hf) + NF₂ (on 1 Hf)", "notation": "A star marks an atom that is bound to the rest of the solid, a dot a dangling bond, and (g) one molecule or atom in the gas.", "surface": "bare monoclinic HfO₂(-111).", "molecules": ["NF₃, nitrogen trifluoride"], "series": [{"series": "A molecule breaks one of its bonds on a bare surface (the surface: bare monoclinic HfO₂(-111))", "what_changes": "the etchant", "here": "NF₃"}, {"series": "A molecule breaks one of its bonds on a bare surface (the etchant: NF₃)", "what_changes": "the surface and its site", "here": "bare monoclinic HfO₂(-111)"}], "method": {"slab": "The slab was cut from the bulk crystal, with 3 trilayers, of which the lowest is held. Its back is bare and relaxed. For this record DFT relaxed all but the 36 held atoms of the slab's 108 (Hf₃₆O₇₂), in a periodic cell of 11.87 by 12.09 Å at 114° (1.31 nm²) that is 25 Å high.", "dft": "Plane-wave PAW DFT, with a cutoff of 570 eV (around which the plane waves fade out), the Γ point alone, Gaussian smearing of 0.01 eV and a dipole correction. Each gas is one molecule in a box, at the same cutoff. Structures were converged on r²SCAN+rVV10's own forces, to 0.03 eV/Å unless a doubt says otherwise, by our optimiser, in which a learned potential only chooses the next point. Each energy is then a single point with a search for lower electronic states, magnetic ones included. The values in HSE06-D3(BJ), rev-vdW-DF2 and RPBE are such single points on r²SCAN+rVV10's structures, and not those methods' own minima or saddles. RPBE has no dispersion term, so can put a state that dispersion binds, as it does a large adsorbed molecule, far too high.", "search": "Paths were searched with the potential PET-MAD (PET-MAD-S 1.6, learned from r²SCAN without spin), with D3(BJ) added. From 15 choices of reacting atoms it relaxed 112 poses with the bonds half made, tried to climb from 16 of them to saddles, and drove the bonds from 10 other starts, and found 12 paths, repeats included. 3 of the lowest paths were then tried in DFT. The record gives one that runs downhill from the gas if there is one, and otherwise the lowest, preferring those without side reactions. Each saddle has a negative curvature in DFT, and was followed down on both sides. A lower path, or another reaction altogether, may exist. Any barrier between the gas and the path's start wasn't searched for in DFT. Beside those counts, a second search from 40 new starts, with another learned potential, offered DFT no further path. The lowest product was sought from poses of the whole gas, and then by 656 relaxations in another learned potential, with the fragments set down at random sites or as in like cases' products. DFT relaxed 3 of the forms that those searches gave. The times that are listed leave out those searches' runs on the potentials.", "zero_point_terms": "They are harmonic, from the vibrations of 13 atoms at and around the reacting bonds, with all the others held.", "warnings": "The optimiser's points go through the program's interface for dynamics, which can warn of a trajectory's energy whenever the search jumps to an unrelated structure. A real change of electronic state at a given structure shows against its single point, and is then listed as a doubt."}, "known_errors": ["This sort of step hasn't been checked against measurements. Where 17 saddles from the same search were set against experiments, mostly for small molecules on silicon and metals, r²SCAN+rVV10's energy from the gas was off by 0.38 eV on average (70% of their mean size), and too low in 16.", "In a random 44 steps with a whole barrier, a harder search from another seed moved that by a mean 0.04 eV (3%), and lowered no highest saddle by over 0.05 eV, but in two it found only a barrier 0.3 or 0.5 eV (5 or 48%) higher. Of eight with a partial or stray path, it lowered one by 1.05 eV (75% of those barriers' mean). Of 11 with no barrier, it gave a saddle in one. ", "Energies are electronic ones, extrapolated to no smearing, with no zero-point, thermal or entropy terms and no spin–orbit coupling. They hold for this slab and coverage, and the slab's size wasn't varied for this case.", "The usual search tries only some starts, at nearby pairs of sites, so for a dissociation it can miss a much easier route, such as an attack from another side or by a farther atom."], "reacting_bonds": {"mechanism_searched": "One N–F bond parts. The halves were drawn towards open atoms of the surface, but are free to end anywhere, or to part further.", "site_and_mechanism": "with F drawn to Hf and N to O", "bonds_to_break": ["F110–N109"], "pairs_that_the_search_drew_together": ["Hf88–F110", "O96–N109"]}, "outcome": "One saddle was found on the path. The lowest product found with no other bond of the gas parted is F (on 2 Hf) + NF₂ (on 1 Hf and 1 O).", "values": [{"quantity": "barrier", "definition": "The energy of the saddle less that of the path's start.", "eV": {"r²SCAN+rVV10": 0.32, "HSE06-D3(BJ)": 0.89, "rev-vdW-DF2": 0.2, "RPBE": 0.36}, "agreement": "The slab's 3 methods with dispersion span 0.69 eV, or 216% of r²SCAN+rVV10's value.", "zero_point_term_to_add_eV": {"r²SCAN+rVV10": -0.06}}, {"quantity": "saddle's energy from the gas", "definition": "The energy of the saddle less that of the reactants apart. It's negative where the saddle lies below the gas's level.", "eV": {"r²SCAN+rVV10": -0.17, "HSE06-D3(BJ)": 0.5, "rev-vdW-DF2": -0.13, "RPBE": 0.55}, "agreement": "The slab's 3 methods with dispersion disagree on the sign, and span 0.67 eV, or 394% of r²SCAN+rVV10's value. RPBE, without dispersion, has the opposite sign to r²SCAN+rVV10.", "zero_point_term_to_add_eV": {"r²SCAN+rVV10": -0.02}}, {"quantity": "reverse barrier", "definition": "The energy of the saddle less that of the path's end.", "eV": {"r²SCAN+rVV10": 0.91, "HSE06-D3(BJ)": 1.24, "rev-vdW-DF2": 0.45, "RPBE": 0.53}, "agreement": "The slab's 3 methods with dispersion span 0.79 eV, or 87% of r²SCAN+rVV10's value.", "zero_point_term_to_add_eV": {"r²SCAN+rVV10": -0.01}}, {"quantity": "largest rise", "definition": "Each method's own largest rise from one state to a later one, between the reactants and the products, among the states that it calculated. In r²SCAN+rVV10 it's from the path's start to the saddle.", "eV": {"r²SCAN+rVV10": 0.32, "HSE06-D3(BJ)": 0.89, "rev-vdW-DF2": 0.2, "RPBE": 0.55}, "agreement": "The slab's 3 methods with dispersion span 0.69 eV, or 216% of r²SCAN+rVV10's value.", "zero_point_term_to_add_eV": {"r²SCAN+rVV10": -0.06}}, {"quantity": "adsorption energy", "definition": "The energy of the path's start less that of the reactants apart. It's negative where the gas binds, before it reacts. Only places near the reacting sites were searched.", "eV": {"r²SCAN+rVV10": -0.5, "HSE06-D3(BJ)": -0.38, "rev-vdW-DF2": -0.33, "RPBE": 0.19}, "agreement": "The slab's 3 methods with dispersion agree on the sign, and span 0.17 eV, or 34% of r²SCAN+rVV10's value. RPBE, without dispersion, has the opposite sign to r²SCAN+rVV10.", "zero_point_term_to_add_eV": {"r²SCAN+rVV10": 0.04}}, {"quantity": "reaction energy", "definition": "The energy of the path's end less that of the reactants apart. It's negative where the step releases energy. The product is the minimum in which this path ends, and may not be the lowest.", "eV": {"r²SCAN+rVV10": -1.08, "HSE06-D3(BJ)": -0.74, "rev-vdW-DF2": -0.58, "RPBE": 0.02}, "agreement": "The slab's 3 methods with dispersion agree on the sign, and span 0.50 eV, or 46% of r²SCAN+rVV10's value.", "zero_point_term_to_add_eV": {"r²SCAN+rVV10": 0.0}}, {"quantity": "reaction energy to the lowest product found", "definition": "The energy of the same bond's splitting, to the lowest product of a separate search over sites and conformers, which a learned potential proposed and DFT relaxed. No path to that product was calculated. This case's series take this value. In it N109 is bonded to O108, F112, F111 and Hf98; F110 is bonded to Hf88 and Hf98. The lowest product also has Hf98–O108 parted, which its energy includes.", "eV": {"r²SCAN+rVV10": -2.95, "HSE06-D3(BJ)": -2.66, "rev-vdW-DF2": -2.66, "RPBE": -1.77}, "agreement": "The slab's 3 methods with dispersion agree on the sign, and span 0.29 eV, or 10% of r²SCAN+rVV10's value. RPBE, without dispersion, has the same sign as r²SCAN+rVV10."}], "rate_constants": {"about": "log₁₀ of rates in s⁻¹ over one saddle at one site, by harmonic transition-state theory. Each takes its method's energies, and r²SCAN+rVV10's quantum vibrations of the atoms that the zero-point terms cover, with those under 50 cm⁻¹ raised to that. The spread is that of the methods with dispersion. It isn't the whole error, since tunnelling, other paths, anharmonic motion and the other atoms' entropy are left out. None is given where a barrier is too low for the theory, or from a molecule that the method binds by under 3kT. They haven't been checked against measurements, and aren't rates of growth or etching.", "tables": [{"of": "From the gas over the saddle. It's for a free site and an ideal gas at 1 Torr, and holds while adsorbed molecules mostly desorb again. None is given where they would mostly fill the site.", "rates": [{"celsius": 25, "log10_per_second": {"r²SCAN+rVV10": 4.5, "HSE06-D3(BJ)": -6.9, "rev-vdW-DF2": 3.8, "RPBE": -7.7}, "spread_in_decades": 11.4}, {"celsius": 250, "log10_per_second": {"r²SCAN+rVV10": 3.6, "HSE06-D3(BJ)": -2.9, "rev-vdW-DF2": 3.2, "RPBE": -3.4}, "spread_in_decades": 6.5}, {"celsius": 600, "log10_per_second": {"r²SCAN+rVV10": 3.3, "HSE06-D3(BJ)": -0.6, "rev-vdW-DF2": 3.1, "RPBE": -0.8}, "spread_in_decades": 3.9}]}, {"of": "From the path's start over the saddle. The molecule can desorb instead, so this doesn't rank gases by how readily they react.", "rates": [{"celsius": 25, "log10_per_second": {"r²SCAN+rVV10": 8.2, "HSE06-D3(BJ)": -1.4, "rev-vdW-DF2": 10.2, "RPBE": null}, "spread_in_decades": 11.6}, {"celsius": 250, "log10_per_second": {"r²SCAN+rVV10": 10.3, "HSE06-D3(BJ)": 4.9, "rev-vdW-DF2": 11.5, "RPBE": null}, "spread_in_decades": 6.6}, {"celsius": 600, "log10_per_second": {"r²SCAN+rVV10": 11.5, "HSE06-D3(BJ)": 8.2, "rev-vdW-DF2": 12.2, "RPBE": null}, "spread_in_decades": 4.0}]}, {"of": "Backwards from the path's end over the saddle.", "rates": [{"celsius": 25, "log10_per_second": {"r²SCAN+rVV10": -2.9, "HSE06-D3(BJ)": -8.6, "rev-vdW-DF2": 4.9, "RPBE": 3.5}, "spread_in_decades": 13.5}, {"celsius": 250, "log10_per_second": {"r²SCAN+rVV10": 3.6, "HSE06-D3(BJ)": 0.4, "rev-vdW-DF2": 8.1, "RPBE": 7.3}, "spread_in_decades": 7.7}, {"celsius": 600, "log10_per_second": {"r²SCAN+rVV10": 7.1, "HSE06-D3(BJ)": 5.2, "rev-vdW-DF2": 9.8, "RPBE": 9.3}, "spread_in_decades": 4.6}]}]}, "notes": ["RPBE's values are less sure, since the program warned of the path's end (changed order)."], "states": {"about": "All of these are r²SCAN+rVV10's, unless a key names another method. An atom's number is its place in the cell, and a bonded neighbour is any atom within about 1.3 times the sum of the covalent radii, which at a saddle can be a mere contact. Energies count from the surface before the step, with any arriving gas far away. An imaginary wavenumber is from DFT's curvature along a direction that the optimiser's model gave, so its size is a lower limit. Atoms' moments are Hirshfeld's. A slab's gap and edges are those of the whole thin slab at its k-points, surface states and underside included, so they aren't the material's own. Where a molecule has no bound empty level, its LUMO is a state of its box. The dipole is the whole cell's, and is positive where its positive end is on top.", "in_order": [{"state": "the surface before the step", "is": "a minimum", "bonded_neighbours_Å": {"Hf88": "O96 2.05, O67 2.09, O77 2.10, O101 2.11, O79 2.11, O86 2.13", "O96": "Hf88 2.05, Hf99 2.11, Hf93 2.15"}, "bader_charges_e": {"Hf88": 2.69, "O96": -1.35}, "gap_eV": {"r²SCAN+rVV10": 4.56, "HSE06-D3(BJ)": 5.67}, "band_edges_from_the_vacuum_eV": {"r²SCAN+rVV10": {"highest_filled": -6.86, "lowest_empty": -2.3}, "HSE06-D3(BJ)": {"highest_filled": -7.54, "lowest_empty": -1.87}}, "dipole_e_Å": 0.0}, {"state": "the arriving gas", "is": "a molecule of NF₃", "lengths_Å": {"F110–N109": 1.38}, "bonded_neighbours_Å": {"N109": "F111 1.38, F112 1.38, F110 1.38", "F110": "N109 1.38"}, "bader_charges_e": {"N109": 0.88, "F110": -0.29}, "homo_lumo_gap_eV": {"r²SCAN+rVV10": 8.08, "HSE06-D3(BJ)": 9.71}}, {"state": "the path's start", "is": "a minimum", "energy_eV": -0.5, "lengths_Å": {"F110–N109": 1.38, "Hf88–F110": 3.41, "O96–N109": 2.98}, "bonded_neighbours_Å": {"Hf88": "O96 2.05, O67 2.09, O79 2.11, O77 2.11, O101 2.11, O86 2.13", "O96": "Hf88 2.05, Hf99 2.12, Hf93 2.16", "N109": "F111 1.36, F112 1.37, F110 1.38, Hf93 2.67", "F110": "N109 1.38"}, "bader_charges_e": {"Hf88": 2.69, "O96": -1.34, "N109": 0.83, "F110": -0.29, "sum over the atoms from the gas": -0.01}, "gap_eV": {"r²SCAN+rVV10": 4.55, "HSE06-D3(BJ)": 5.66}, "dipole_e_Å": 0.12, "other_bonds_since_the_reactants": "Hf93–N109 formed"}, {"state": "the saddle", "is": "a saddle", "energy_eV": -0.17, "lengths_Å": {"F110–N109": 1.85, "Hf88–F110": 2.15, "O96–N109": 2.89}, "imaginary_wavenumber_per_cm": 393, "bonded_neighbours_Å": {"Hf88": "O96 2.05, O77 2.11, O79 2.11, O101 2.16, O86 2.18, O67 2.18, F110 2.15", "O96": "Hf88 2.05, Hf99 2.09, Hf93 2.13", "N109": "F111 1.32, F112 1.33", "F110": "Hf88 2.15"}, "bader_charges_e": {"Hf88": 2.73, "O96": -1.33, "N109": 0.78, "F110": -0.53, "sum over the atoms from the gas": -0.24}, "moments_muB": {"cell": 0.0, "N109": -0.21}, "gap_eV": {"r²SCAN+rVV10": 0.08, "HSE06-D3(BJ)": 0.51}, "dipole_e_Å": 0.26}, {"state": "the path's end", "is": "a minimum", "energy_eV": -1.08, "lengths_Å": {"F110–N109": 2.78, "Hf88–F110": 1.94, "O96–N109": 3.01}, "bonded_neighbours_Å": {"Hf88": "F110 1.94, O96 2.06, O77 2.12, O79 2.14, O101 2.19, O86 2.26, O67 2.33", "O96": "Hf88 2.06, Hf99 2.08, Hf93 2.10", "N109": "F111 1.33, F112 1.33, Hf93 2.49", "F110": "Hf88 1.94"}, "bader_charges_e": {"Hf88": 2.75, "O96": -1.33, "N109": 0.55, "F110": -0.74, "sum over the atoms from the gas": -0.73}, "moments_muB": {"cell": 0.0, "O107": -0.78, "N109": 0.68, "F112": 0.14, "F111": 0.14}, "gap_eV": {"r²SCAN+rVV10": 0.97, "HSE06-D3(BJ)": 2.23}, "dipole_e_Å": -0.04, "other_bonds_since_the_reactants": "Hf93–N109 formed"}]}, "structures": {"about": "Positions in Å of the reacting groups and the atoms that hold them, with the vacuum along +z. The minima and saddles are r²SCAN+rVV10's. The slab is periodic in its plane, so two bonded atoms may be printed a cell apart.", "the path's start": "O67 1.62 5.59 11.27; O77 3.23 7.25 12.62; O79 2.43 3.68 12.83; O86 0.87 7.48 13.55; Hf88 2.00 5.69 13.32; Hf93 -1.15 6.91 13.63; O96 0.10 5.16 13.85; Hf99 -1.19 3.48 13.87; O101 3.87 5.28 14.23; N109 -0.38 6.94 16.20; F110 0.97 6.78 16.38; F111 -0.66 8.03 16.95; F112 -0.89 5.91 16.94", "the saddle": "O67 1.62 5.60 11.27; O77 3.23 7.24 12.65; O79 2.43 3.70 12.86; O86 0.83 7.52 13.42; Hf88 2.02 5.70 13.42; Hf93 -1.15 6.91 13.58; O96 0.06 5.16 13.75; Hf99 -1.19 3.49 13.85; O101 3.99 5.23 14.17; N109 0.36 6.75 16.15; F110 2.00 6.19 15.51; F111 0.80 7.72 16.92; F112 0.16 5.73 16.98", "the path's end": "O67 1.62 5.60 11.25; O77 3.21 7.23 12.66; O79 2.42 3.71 12.88; O86 0.81 7.61 13.51; Hf88 2.03 5.70 13.55; Hf93 -1.15 6.90 13.62; O96 0.04 5.17 13.66; Hf99 -1.19 3.50 13.85; O101 4.09 5.20 14.08; N109 -0.58 6.90 16.04; F110 2.03 6.15 15.44; F111 0.01 7.86 16.74; F112 -0.53 5.82 16.82"}, "run_times": ["search for the step's paths with the learned potential PET-MAD and D3(BJ) (112 atoms): 2,737 s on 16 vCPUs (Intel Xeon).", "starts for a second search with the learned potential PET-MAD and D3(BJ) (112 atoms): 239 s on 8 vCPUs (Intel Xeon).", "searches for saddles and their ends with a learned potential, and not DFT (112 atoms): 235 s on one shared H100.", "r²SCAN+rVV10 relaxation, with the learned potential PET-MAD choosing the steps, 7 runs (108 to 112 atoms): 39 to 617 s each on 16 vCPUs (AMD EPYC, AMD EPYC 9755, Intel Xeon 6975P-C).", "r²SCAN+rVV10 single point, with a search for lower electronic states, 13 runs (108 to 112 atoms): 88 to 534 s each on 16 vCPUs (AMD EPYC, AMD EPYC 9755).", "r²SCAN+rVV10 relaxation of a molecule in the DFT code, with the learned potential PET-MAD choosing the steps (4 atoms): 17 s on 8 vCPUs (AMD EPYC).", "r²SCAN+rVV10 single point of a molecule in the DFT code, with a search for lower electronic states (4 atoms): 14 s on 8 vCPUs (AMD EPYC).", "r²SCAN+rVV10 search for saddles and their ends in the DFT code, with the learned potential PET-MAD choosing the steps, 2 runs (112 atoms): 1,405 to 4,673 s each on 16 vCPUs (AMD EPYC).", "rev-vdW-DF2 single point, with a search for lower electronic states, 2 runs (108 to 112 atoms): 75 to 119 s each on 16 vCPUs (AMD EPYC, Intel Xeon Platinum 8488C).", "RPBE single point, with a search for lower electronic states, 2 runs (108 to 112 atoms): 61 to 67 s each on 16 vCPUs (Intel Xeon, Intel Xeon 6975P-C).", "HSE06-D3(BJ) single point, with a search for lower electronic states, 2 runs (108 to 112 atoms): 23 s each on one H100.", "ωB97M-V single point, with a search for lower electronic states (112 atoms): 52 s on one H100.", "rev-vdW-DF2 single point of a molecule in the DFT code, with a search for lower electronic states (4 atoms): 11 s on 8 vCPUs (AMD EPYC).", "RPBE single point of a molecule in the DFT code, with a search for lower electronic states (4 atoms): 6 s on 8 vCPUs (AMD EPYC).", "HSE06-D3(BJ) single point of a molecule in the DFT code, with a search for lower electronic states (4 atoms): 12 s on 8 vCPUs (AMD EPYC).", "rev-vdW-DF2 single points on 3 structures in the DFT code, with a search for lower electronic states (112 atoms): 571 s on 16 vCPUs (Intel Xeon).", "RPBE single points on 3 structures in the DFT code, with a search for lower electronic states (112 atoms): 344 s on 16 vCPUs (AMD EPYC).", "HSE06-D3(BJ) single points on 3 structures in the DFT code, with a search for lower electronic states (112 atoms): 64 s on one H200.", "r²SCAN+rVV10 force constants by finite differences in the DFT code, 4 runs (108 to 112 atoms): 563 to 5,824 s each on 16 vCPUs (AMD EPYC).", "r²SCAN+rVV10 force constants by finite differences in the DFT code (4 atoms): 47 s on 8 vCPUs (AMD EPYC)."]}